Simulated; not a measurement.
{"formula": "K2Be3Mn2F12", "space_group": "P2_13", "property": "a calculation that gave no result", "of": {"calculation": "magnetocrystalline anisotropy", "settings": {"functional": "r2SCAN", "self-consistent": false}}, "method": {"name": "magnetocrystalline anisotropy, for the crystal as relaxed in r²SCAN+U (U = 1.7 eV on Mn)", "program": "dft"}, "notes": ["The remaining notes are on the crystal's structure and ground state.", "In our tests on five chlorides and bromides, the gap in r²SCAN with a U was up to 1.5 eV too narrow. We have tested no fluoride, whose gap may be several eV too narrow.", "r²SCAN+U can choose the wrong magnetic order, or give one to a crystal that really has none."], "caution": "The crystal's structure or ground state is in some doubt; see the notes after the results.", "structure": {"cell": {"a": 10.121}, "sites": [["K", "4a", 0.0472, 0.0472, 0.0472], ["K", "4a", 0.8059, 0.8059, 0.8059], ["Be", "12b", 0.012, 0.2218, 0.3746], ["Mn", "4a", 0.3289, 0.3289, 0.3289], ["Mn", "4a", 0.5897, 0.5897, 0.5897], ["F", "12b", 0.0075, 0.0836, 0.7316], ["F", "12b", 0.0097, 0.0802, 0.3172], ["F", "12b", 0.0428, 0.8211, 0.2274], ["F", "12b", 0.0821, 0.8474, 0.7601]], "relaxed_in": "r²SCAN+U (U = 1.7 eV on Mn)", "starting_structure": "a measured one from the Crystallography Open Database"}, "ground_state": {"method": "r²SCAN+U", "program": "dft", "energy_above_hull_meV_per_atom": 5, "magnetic_order": "ferrimagnetic", "kind_of_order_is_decided_in_this_method": false}, "notes_on_the_results": {"notes": ["The anisotropy is not settled, since the spins' response to spin–orbit coupling comes out unstable. An unstable response may be the method's fault, or the calculated collinear order may be no minimum.", "The remaining notes are on the crystal's structure and ground state.", "The magnetic order is undecided, since the lowest states are too close to rank with confidence. Its opposed Mn moments are equal, as in an antiferromagnet, and it counts as ferrimagnetic only because no symmetry relates their sites."]}, "run_times": {"this_calculation": ["r²SCAN single point with force-theorem magnetic anisotropy, stopped by an error, 3 runs (76 atoms, 3×3×3 k-mesh, spin-polarised): 7.1 to 12 min each on 16 vCPUs (Intel Xeon), summing to 27 min."]}}